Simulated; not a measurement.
{"formula": "BaGeS3", "space_group": "P2_1/c", "property": "dielectric response", "method": {"name": "r²SCAN perturbation theory for the field, and r²SCAN+rVV10 finite displacements for the vibrations, at 0 K", "program": "dft", "known_error": "In our tests against measurements, in r²SCAN, electronic permittivities of main-group and closed-shell compounds were typically 4% too high (65 crystals), and static ones under 20 were 4% off (85, mostly measured at room temperature)."}, "notes": ["The indices and the reflectance, at normal incidence, hold well below the gap and above the vibrations, and the polarisability is by Clausius and Mossotti's relation. A single permittivity is a mean over directions, and the single index and the reflectance follow from the mean electronic permittivity. The principal indices are listed lowest first, and the birefringence is their spread.", "Tensors have x along a and y in the plane of a and b, and a Born tensor is that of the atom at its site's listed position, with a row for each direction of the field. An element's sites are numbered in the structure's order.", "The listed frequencies are harmonic, at Γ and transverse, with each degenerate set given once. Stability away from Γ wasn't calculated.", "The remaining notes are on the crystal's structure and ground state.", "The gap in r²SCAN+rVV10 is typically 20 to 30% too narrow, by our tests."], "values": {"static_permittivity": 13.5, "electronic_permittivity": 4.97, "ionic_permittivity": 8.54, "refractive_index": 2.23, "principal_refractive_indices": [2.131, 2.238, 2.319], "birefringence": 0.188, "reflectance_below_the_gap": 0.145, "electronic_polarisability_Å3_per_formula_unit": 18.0, "static_permittivity_tensor": [[13.9, 0, -1.0], [0, 10.6, 0], [-1.0, 0, 16.1]], "electronic_permittivity_tensor": [[4.7, 0, -0.33], [0, 5.01, 0], [-0.33, 0, 5.21]], "born_charges_e": [{"site": "Ba1", "mean": 2.77, "tensor": [[2.9, 0.04, -0.32], [-0.05, 2.81, 0.13], [-0.23, 0.04, 2.59]]}, {"site": "Ba2", "mean": 2.77, "tensor": [[2.44, -0.01, 0.12], [-0.06, 2.81, 0.2], [0.03, 0.01, 3.06]]}, {"site": "Ge1", "mean": 2.77, "tensor": [[2.81, 0.33, -0.31], [-0.47, 3.03, -0.41], [-0.39, 0.36, 2.47]]}, {"site": "Ge2", "mean": 2.78, "tensor": [[2.26, -0.45, 0.04], [0.62, 3.04, 0.09], [0.12, -0.02, 3.03]]}, {"site": "S1", "mean": -1.72, "tensor": [[-1.44, 0.43, -0.15], [0.46, -2.15, 0.48], [-0.28, 0.5, -1.56]]}, {"site": "S2", "mean": -1.85, "tensor": [[-1.72, 0.02, 0.14], [0.17, -1.91, -0.08], [0.37, -0.2, -1.91]]}, {"site": "S3", "mean": -1.97, "tensor": [[-2.23, -0.28, 0.3], [-0.13, -1.77, 0.12], [0.37, 0.04, -1.92]]}, {"site": "S4", "mean": -1.98, "tensor": [[-1.73, 0.16, -0.05], [0, -1.78, 0.2], [-0.12, 0.25, -2.45]]}, {"site": "S5", "mean": -1.85, "tensor": [[-1.58, 0.15, 0.27], [-0.02, -1.92, -0.17], [0.04, -0.17, -2.04]]}, {"site": "S6", "mean": -1.71, "tensor": [[-1.71, -0.63, -0.05], [-0.64, -2.15, -0.06], [0.09, -0.03, -1.27]]}], "infrared_active_frequencies_cm-1": [24, 29, 29, 32, 34, 52, 55, 71, 73, 78, 86, 87, 88, 98, 99, 107, 107, 125, 126, 127, 129, 134, 135, 138, 140, 171, 171, 172, 172, 187, 188, 189, 203, 204, 206, 208, 213, 213, 214, 217, 221, 312, 313, 349, 349, 359, 360, 369, 373, 386, 401, 405, 405, 425, 427, 440, 440], "permittivity_that_each_adds": [1.53, 2.32, 0.01, 0.01, 0.04, 0.02, 0.01, 0.03, 0.08, 0.0, 0.53, 0.36, 0.0, 0.29, 0.72, 0.06, 0.0, 0.0, 0.01, 0.01, 0.04, 0.0, 0.01, 0.0, 0.02, 0.0, 0.01, 0.0, 0.09, 0.47, 0.25, 0.3, 0.01, 0.07, 0.17, 0.05, 0.02, 0.0, 0.03, 0.24, 0.04, 0.02, 0.02, 0.07, 0.1, 0.04, 0.0, 0.08, 0.01, 0.07, 0.03, 0.01, 0.01, 0.19, 0.02, 0.0, 0.0], "other_optical_frequencies_cm-1": [43, 47, 50, 51, 53, 54, 56, 58, 61, 61, 63, 64, 73, 80, 81, 81, 97, 98, 98, 99, 116, 117, 132, 134, 137, 137, 140, 141, 170, 173, 176, 177, 186, 188, 200, 200, 203, 204, 206, 208, 210, 223, 223, 225, 313, 314, 349, 350, 358, 358, 367, 368, 382, 382, 406, 409, 424, 431, 449, 449], "highest_polar_longitudinal_frequency_cm-1": 451}, "structure": {"cell": {"a": 15.248, "b": 5.764, "c": 13.397, "beta": 115.77}, "sites": [["Ba", "4e", 0.1365, 0.241, 0.106], ["Ba", "4e", 0.363, 0.7472, 0.4696], ["Ge", "4e", 0.0751, 0.6547, 0.3064], ["Ge", "4e", 0.4253, 0.1572, 0.7328], ["S", "4e", 0.0773, 0.2413, 0.8154], ["S", "4e", 0.1026, 0.7495, 0.4746], ["S", "4e", 0.1793, 0.7389, 0.2418], ["S", "4e", 0.3219, 0.2436, 0.5651], ["S", "4e", 0.3984, 0.2503, 0.8744], ["S", "4e", 0.4222, 0.7388, 0.2378]], "relaxed_in": "r²SCAN+rVV10", "starting_structure": "a calculated one from the Materials Project"}, "ground_state": {"method": "r²SCAN+rVV10", "program": "dft", "energy_above_hull_meV_per_atom": 0, "magnetic_order": "none"}, "notes_on_the_results": {"notes": ["Of the 8.54 that the ions add to the mean permittivity, 2.32 comes from the vibration at 29 cm⁻¹ (kinetic energy 70% Ba and 27% S), 1.53 from that at 24 cm⁻¹ (44% Ba, 31% S and 26% Ge) and 0.72 from that at 99 cm⁻¹ (47% Ba, 32% S and 20% Ge). The polar vibrations' mean frequency, weighted by what each adds and taken over inverse squares, is 38 cm⁻¹.", "The lowest optical vibration's kinetic energy is 44% Ba, 31% S and 26% Ge, and the highest one's 64% S and 36% Ge.", "The structure's symmetry forbids piezoelectricity."]}, "run_times": {"this_property": ["r²SCAN+rVV10 finite-difference Γ-point phonons with their ground state (40 atoms, 18 k-points): 9.2 min on 16 vCPUs (AMD EPYC).", "r²SCAN DFPT permittivity and Born charges with their ground state (40 atoms, 18 k-points, further k-points of its own for the field's response): 3.0 min on 16 vCPUs (Intel Xeon).", "Together these used 3.3 vCPU-hours."]}}